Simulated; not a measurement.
{"formula": "CaAu8Sn3", "space_group": "R3m", "property": "orbital make-up of the electronic states", "method": {"name": "r²SCAN, with Löwdin's projections of the states", "program": "our DFT code", "known_error": "In our tests on 61 crystals, our DFT code and VASP agreed within 0.05 eV on a centre and 1 point on a share nine times in ten, but another choice of orbitals often changes a share by 10 to 60% of itself, and typically moves a centre by 0.1 eV, or by 0.3 for an early metal's d and 0.7 for a metal's p."}, "notes": ["Our DFT code projects the states on free atoms' orbitals, made orthogonal by Löwdin's method, and our own script averages over energy, so counts and shares are approximate.", "A shell's centre is the mean energy of the middle 80% of its filled states, over all its element's atoms, and its marks are the means around their 10% and 90% points. Its count includes its share of the bonds, so a formally empty shell has one too.", "Energies are from the Fermi level, and states are counted down to −12 eV, or −17 for Sn 5s and Sn 5p. A shell may have gaps between its marks, so its centre is a mean and needn't be a level. Weight in a distant band can pull a mark far out, and the centre too.", "Densities of states are of both spins, and are converged to about 5%, except beside narrow peaks and in dips. Those at the Fermi level are averaged over about 0.1 eV, so beside a steep edge they take in its tail.", "The rest of the states lies in shells that aren't named, such as most elements' outer s, or in no orbital, as between the atoms. Most metals' empty p shells aren't projected on, so their neighbours' counts and shares take in part of that weight.", "The empty d shell of Ca is projected on for the shares, and not for the counts.", "The d shell of Ca is wide enough to take in part of the neighbours' states, so its weight at the Fermi level can be too high.", "These states are calculated without spin–orbit coupling, which would split Au 5d and Sn 5p."], "values": {"filled_shells": {"Au 5d": {"electrons_per_atom": 9.7, "centre_eV": -4.45, "lower_mark_eV": -6.3, "upper_mark_eV": -2.7}, "Sn 5s": {"electrons_per_atom": 1.8, "centre_eV": -6.57, "lower_mark_eV": -9.5, "upper_mark_eV": -2.2}, "Sn 5p": {"electrons_per_atom": 2.7, "centre_eV": -3.13, "lower_mark_eV": -7.1, "upper_mark_eV": -0.4}}, "states_at_the_fermi_level_per_eV_per_atom": 0.28, "mean_states_per_eV_per_atom_in_ranges_from_the_fermi_level": {"−1.5 to 0 eV": 0.45, "−0.3 to 0 eV": 0.31, "0 to 0.3 eV": 0.24, "0 to 1.5 eV": 0.3}, "shares_at_the_fermi_level_percent": {"Sn 5p": 39, "Au 5d": 15, "Sn 5s": 9, "Ca 3d": 5, "the rest": 32}, "states_at_the_fermi_level_per_eV_per_atom_of_its_element": {"Ca 3d": 0.16, "Au 5d": 0.062, "Sn 5s": 0.095, "Sn 5p": 0.44}}, "structure": {"cell": {"a": 5.589, "c": 27.656}, "sites": [["Ca", "3a", 0, 0, 0], ["Au", "3a", 0, 0, 0.1891], ["Au", "3a", 0, 0, 0.6882], ["Au", "9b", 0.166, 0.834, 0.2731], ["Au", "9b", 0.1674, 0.8326, 0.7709], ["Sn", "3a", 0, 0, 0.3867], ["Sn", "3a", 0, 0, 0.5057], ["Sn", "3a", 0, 0, 0.8716]], "relaxed_in": "r²SCAN", "starting_structure": "a calculated one from the Alexandria database"}, "ground_state": {"method": "r²SCAN", "program": "our DFT code", "energy_above_hull_meV_per_atom": 112, "magnetic_order": "none"}, "notes_on_the_results": {"notes": ["Within 1.5 eV of the Fermi level the density of states, per eV and atom and averaged over about 0.1 eV, is highest (0.61) at −0.35 eV. It stays above half of that from −1.38 to −0.18 eV. Within 1.5 eV of the Fermi level it is lowest (0.18) at the lower end of that range."]}, "run_times": {"this_property": ["Our DFT code, r²SCAN single point with density of states, 2 runs (12 atoms, 8×8×8 k-mesh, 14×14×14 k-mesh for the density of states): 98 s to 2.4 min each on 16 vCPUs (Intel Xeon).", "Of these, the runs added for the analysis of the shells (methods run: r²SCAN) used 38 vCPU-minutes.", "Of these, the runs added for the analysis of the Fermi level (methods run: r²SCAN) used 26 vCPU-minutes.", "A calculation may also rest on runs that weren't added for it."]}}